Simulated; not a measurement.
{"formula": "SrV2O6", "space_group": "C222", "property": "piezoelectric response", "method": {"name": "r²SCAN, from the Berry phases and stresses of strained cells, the Born charges and the vibrations at Γ, at 0 K", "program": "dft", "known_error": "In our tests of r²SCAN on three crystals like wurtzite, d₃₃ was 2 to 20% from the measured one, and a soft crystal's coefficients, or those whose electrons' and atoms' parts largely cancel, can be much further off."}, "notes": ["The coefficients are the independent ones of one domain, in Voigt's notation, with x along a and y in the plane of a and b. e is for a held strain, and d for a free crystal. Both change sign in the inverted crystal.", "The remaining notes are on the crystal's structure and ground state.", "In our tests on thirteen oxides of pentavalent V, the gap in r²SCAN was from 13% narrower than the measured one to 30% wider, and more often wider."], "caution": "Some of these results are doubtful; see the notes after them.", "structure": {"cell": {"a": 8.253, "b": 12.369, "c": 7.64}, "sites": [["Sr", "2a", 0, 0, 0], ["Sr", "4h", 0, 0.1708, 0.5], ["V", "4k", 0.25, 0.25, 0.9222], ["V", "8l", 0.184, 0.4298, 0.2598], ["O", "4j", 0, 0.5, 0.239], ["O", "8l", 0.0865, 0.2373, 0.8015], ["O", "8l", 0.1604, 0.0105, 0.7002], ["O", "8l", 0.1786, 0.3425, 0.4202], ["O", "8l", 0.2435, 0.3702, 0.0547]], "relaxed_in": "r²SCAN", "starting_structure": "a guess, made by putting other elements into another crystal's structure, and relaxing or resizing it with learned potentials"}, "values": {"largest_longitudinal_e_C_per_m2": null, "largest_longitudinal_d_pC_per_N": null, "largest_shear_d_pC_per_N": null, "size_of_hydrostatic_d_pC_per_N": null, "largest_longitudinal_g_mV_m_per_N": null, "largest_thickness_coupling_k2_percent": null, "largest_shear_thickness_coupling_k2_percent": null, "largest_clamped_film_e31f_C_per_m2": null, "largest_harvesting_figure_GPa": null, "e_C_per_m2": null, "d_pC_per_N": null}, "ground_state": {"method": "r²SCAN", "program": "dft", "energy_above_hull_meV_per_atom": 1, "magnetic_order": "none"}, "notes_on_the_results": {"notes": ["No reliable coefficients were found. With the atoms free, the lowest eigenvalue of the elastic constants, which counts a shear's constant twice, is −30.0 GPa. That rests on the vibration at 12 cm⁻¹, a small error in which would change it greatly, so the calculation can't tell whether the crystal is mechanically stable. The lowest eigenvalue belongs to the strain ε₅, with x along a and y in the plane of a and b. What the strained cells gave in r²SCAN follows. Those numbers are for a cell that is held in this shape, and don't count as results. Elastic constants, with the atoms free and no field: C₁₁ = 127, C₁₂ = 41.9, C₁₃ = 42.3, C₂₂ = 84.9, C₂₃ = 35.0, C₃₃ = 106, C₄₄ = 20.6, C₅₅ = −15.0 and C₆₆ = 12.6 GPa. Piezoelectric stress coefficients, with x along a and y in the plane of a and b: e₁₄ = 0.10, e₂₅ = 4.52 and e₃₆ = 0.19 C/m².", "The lowest vibration at Γ, at 12 cm⁻¹, is too near zero to tell whether the crystal would distort."]}, "run_times": {"this_property": ["r²SCAN DFPT Γ-point phonons, permittivity and Born charges with their ground state (27 atoms, 3×3×3 k-mesh, further k-points of its own for the field's response): 2.6 min on 16 vCPUs (Intel Xeon).", "r²SCAN single point with Berry-phase polarisation (27 atoms, 4×4×4 k-mesh): 27 s on 4 vCPUs (AMD EPYC).", "r²SCAN single point with Berry-phase polarisation, 6 runs (27 atoms, 4×4×4 k-mesh): 10 to 51 s each on 16 vCPUs, summing to 3.1 min.", "Together these used 93 vCPU-minutes."]}}